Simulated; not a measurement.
{"formula": "GdCo5P3", "space_group": "Pnma", "property": "magnetic ground state among collinear orders", "method": {"name": "r²SCAN", "program": "dft", "known_error": "On metals of V to Ni other than oxides and halides in our tests, it told rightly whether a magnet has a net moment or is an antiferromagnet in 82 of 96, made strong magnets' net moments 14% too large on average, and gave moments to 13 of 22 that have no magnetic order. Its competing phases and elements may have used any of our builds. Put on one zero, their energies agreed within 0.13 meV per atom in nine of ten, but about one magnetic run in fifty ended in another state."}, "notes": ["The moments are spins alone, and a site's is that within a sphere whose radius is about 0.4 of its atom's shortest bond.", "A label such as Co1 counts that element's sites, in the structure's order.", "Plain r²SCAN's moments in the antiferromagnetic metals that we tested were about right where the measured ones are large, but 1 to 2 μB too high where those are about 2 μB or less. Plain r²SCAN also gives moments, small or large, to many metals that have no magnetic order."], "caution": "Some of these results are doubtful; see the notes after them.", "values": {"magnetic_order": "antiferromagnetic", "kind_of_order_is_decided_in_this_method": false, "net_moment_μB_per_formula_unit": 0.0, "site_moments_μB": {"Gd": [6.99, -6.99], "Co1": [0.7, -0.7], "Co2": [0.14, -0.14], "Co3": [0.28, -0.28], "Co4": [0.68, -0.68], "Co5": [1.42, -1.42]}, "list_of_orders": [{"order": "spins opposed in none of the Co1–Co4 pairs at 2.54 Å, none of the Co4–Co4 pairs at 2.69 Å, all of the Co1–Co4 pairs at 4.10 Å and none of the Gd–Gd pairs at 5.31 Å", "energy_meV_per_magnetic_atom": -3.8}, {"order": "the ground state's order (spins opposed in none of the Co1–Co4 pairs at 2.54 Å, all of the Co4–Co4 pairs at 2.69 Å, none of the Co1–Co4 pairs at 4.10 Å and all of the Gd–Gd pairs at 5.31 Å)", "energy_meV_per_magnetic_atom": -3.6}, {"order": "spins opposed in none of the Co1–Co4 pairs at 2.54 Å, half of the Co4–Co4 pairs at 2.69 Å, half of the Co1–Co4 pairs at 4.10 Å and half of the Gd–Gd pairs at 5.31 Å", "energy_meV_per_magnetic_atom": -2.4}, {"order": "parallel spins", "energy_meV_per_magnetic_atom": 0}, {"order": "spins opposed in all of the Co1–Co4 pairs at 2.54 Å, half of the Co4–Co4 pairs at 2.69 Å, none of the Co1–Co4 pairs at 4.10 Å and half of the Gd–Gd pairs at 5.31 Å (0.3 to 1.4 μB on Co)", "energy_meV_per_magnetic_atom": 30}]}, "structure": {"cell": {"a": 11.686, "b": 3.664, "c": 10.221}, "sites": [["Gd", "4c", 0.202, 0.25, 0.0823], ["Co", "4c", 0.1755, 0.25, 0.7795], ["Co", "4c", 0.1967, 0.25, 0.3828], ["Co", "4c", 0.4331, 0.25, 0.9675], ["Co", "4c", 0.4884, 0.25, 0.5936], ["Co", "4c", 0.4916, 0.25, 0.2118], ["P", "4c", 0.1123, 0.25, 0.5812], ["P", "4c", 0.3674, 0.25, 0.7725], ["P", "4c", 0.3922, 0.25, 0.3963]], "relaxed_in": "r²SCAN", "starting_structure": "a calculated one from the Materials Project"}, "ground_state": {"method": "r²SCAN", "program": "dft", "energy_above_hull_meV_per_atom": 0}, "notes_on_the_results": {"notes": ["By their coarse meshes of k-points, the list's energies can be several meV off.", "The magnetic order is undecided, since the lowest states are too close to rank with confidence. One of them has a net moment of 3.5 μB per formula unit, and the values are for another. Co spins are parallel out to 2.54 Å, and opposed in all of the Co4–Co4 pairs at 2.66 Å and in none of the Co4–Co5 pairs at 2.71 Å. Gd spins are parallel out to 3.66 Å, and opposed in all of the Gd–Gd pairs at 5.34 Å and in all at 5.54 Å. That leaves out the Co atoms with smaller moments.", "This is the lowest state found from 89 collinear starts. The list's distances and energies, per magnetic atom, are from rougher runs with fewer k-points, on the structure relaxed from parallel spins. With the two compared states relaxed and with the full k-points, this state lies 6.7 meV per magnetic atom below parallel spins. The order that is lowest in the list has no final run to set against this one, so the pattern of the opposed spins is in doubt. The list leaves out further states, from −2.3 up. The atoms that count as magnetic here are all of the Gd and 3/5 of the Co."]}}